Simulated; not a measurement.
{"interface": "Cu(111) under a silica sheet that faces it with 2 methyl groups and 2 hydroxyl groups", "series": ["Cu(111) under sheets of methylated silica", "Metals under a silica sheet that faces them with 2 methyl groups and 2 hydroxyl groups"], "model": "One (111) layer of cristobalite, Si8O12 in a cell, with four methyl groups on its far side, stands for a low-k film. It takes the lattice of a slab of four metal layers, of which two are held. A real film is amorphous, porous and thicker, and a deposited metal can react with it.", "method": "Plane-wave PAW calculations in the DFT code, at 0 K and with no zero-point energy, in a cell 30 Å high with a dipole correction, and a smooth cutoff centred on 570 eV. The structures were relaxed in r²SCAN+rVV10, with 3×3 k-points and 0.25 eV of Gaussian smearing. The values are single points on those, at that lattice. The functionals have 4×4 or 5×5 k-points and 0.2 eV of Gaussian smearing, extrapolated to none, and a search for lower electronic states. The RPA is on PBEsol's orbitals, without spin, on 3×3 k-points with 0.1 eV of Fermi–Dirac smearing and a screening cutoff of 200 eV.", "search": "The learned potential PET-MAD and D3 relaxed 96 random starts of the sheet on the metal, and 48 of the free one. r²SCAN+rVV10 then relaxed 5 and 4 of the low forms in which the sheet stayed whole, and the lowest of each counts. No reaction of the groups was searched for.", "known_errors": "With 2×2 k-points, or a screening cutoff of 150 eV, the RPA's values moved by up to 0.014 J/m² (4%) in three cases on Ru, and by up to 0.026 (14%) in two on Cu. Finer runs than ours didn't finish. With a methylated sheet raised by 4.5 Å, on Ru and on Cu, it gave within 0.003 J/m² of zero. In five cases another random search moved r²SCAN+rVV10's value by under 1% in four, and by 0.04 J/m² (14%) in one. One sheet lacks the dispersion of a thicker film's deeper layers, so its works are probably low.", "lab_check": "This sort has had no lab check, as a brief search found no measured work of adhesion on a low-k film. The nearest value that we have, compared after ours were known, is 0.8 J/m² for solid Cu on SiO2 at 500 °C (Furuya 1995, doi:10.1063/1.360604, from its abstract). For Cu under the hydroxylated sheet the RPA is 82% below that, and r²SCAN+rVV10 63%, though that silica's surface groups are unknown to us.", "doubts": ["Some of these results are doubtful; see the notes after them."], "result": {"quantity": "the work of adhesion, in J/m²", "about": "It's against the bare metal and the free sheet, each relaxed on that lattice. In each method the sheet was also raised rigidly by 0.2 and 0.5 Å, and the work is the largest on a parabola through those three points, within that range, so a rise of 0 means there or closer.", "values": {"r²SCAN+rVV10": 0.236, "r²SCAN": 0.068, "rev-vdW-DF2": 0.163, "RPBE+D4": 0.273, "RPA": 0.109}, "rise_of_the_sheet_A": {"r²SCAN+rVV10": 0.0, "r²SCAN": 0.16, "rev-vdW-DF2": 0.11, "RPBE+D4": 0.0, "RPA": 0.23}}, "r²SCAN+rVV10": {"area_A2": 87.8, "shortest_distance_to_the_metal_A": {"C": 3.11, "H": 2.48, "O": 2.34, "Si": 3.83}, "work_function_eV": {"bare": 4.91, "covered, which includes the sheet's own dipole": 3.83}, "free_sheets_vacuum_level_on_its_far_side_less_its_near_sides_eV": -0.3, "bader_charge_of_the_sheet_e": -0.11}, "structure": {"about": "Relaxed in r²SCAN+rVV10, in Å.", "cell": [[10.07, 0.0, 0.0], [-5.035, 8.721, 0.0], [0.0, 0.0, 30.0]], "atoms": ["Cu -0.000 -0.000 7.500", "Cu 1.259 -0.727 9.556", "Cu 2.519 -1.454 11.586", "Cu 3.768 -2.165 13.631", "Cu -1.259 2.180 7.500", "Cu -0.000 1.453 9.556", "Cu 1.260 0.724 11.572", "Cu 2.513 0.001 13.628", "Cu -2.518 4.360 7.500", "Cu -1.259 3.634 9.556", "Cu -0.003 2.923 11.610", "Cu 1.270 2.168 13.582", "Cu -3.776 6.541 7.500", "Cu -2.518 5.814 9.556", "Cu -1.248 5.083 11.621", "Cu -0.006 4.365 13.755", "Cu 2.517 -0.000 7.500", "Cu 3.776 -0.727 9.556", "Cu 5.031 -1.453 11.589", "Cu 6.291 -2.174 13.607", "Cu 1.259 2.180 7.500", "Cu 2.517 1.453 9.556", "Cu 3.772 0.728 11.586", "Cu 5.025 0.006 13.612", "Cu -0.000 4.360 7.500", "Cu 1.259 3.634 9.556", "Cu 2.521 2.908 11.581", "Cu 3.776 2.179 13.628", "Cu -1.259 6.541 7.500", "Cu -0.000 5.814 9.556", "Cu 1.245 5.078 11.614", "Cu 2.526 4.357 13.613", "Cu 5.035 -0.000 7.500", "Cu 6.294 -0.727 9.556", "Cu 7.549 -1.453 11.583", "Cu 8.813 -2.180 13.597", "Cu 3.776 2.180 7.500", "Cu 5.035 1.453 9.556", "Cu 6.292 0.727 11.588", "Cu 7.554 0.002 13.611", "Cu 2.517 4.360 7.500", "Cu 3.776 3.634 9.556", "Cu 5.034 2.906 11.588", "Cu 6.289 2.182 13.623", "Cu 1.259 6.541 7.500", "Cu 2.517 5.814 9.556", "Cu 3.775 5.086 11.582", "Cu 5.032 4.359 13.615", "Cu 7.552 -0.000 7.500", "Cu 8.811 -0.727 9.556", "Cu 10.071 -1.454 11.583", "Cu 11.330 -2.171 13.620", "Cu 6.294 2.180 7.500", "Cu 7.552 1.453 9.556", "Cu 8.813 0.728 11.584", "Cu 10.077 0.001 13.612", "Cu 5.035 4.360 7.500", "Cu 6.294 3.634 9.556", "Cu 7.551 2.908 11.589", "Cu 8.804 2.171 13.614", "Cu 3.776 6.541 7.500", "Cu 5.035 5.814 9.556", "Cu 6.295 5.090 11.589", "Cu 7.540 4.359 13.620", "Si 6.926 0.093 18.278", "Si 7.251 3.130 18.920", "O 6.950 1.713 18.191", "O 8.002 -0.393 19.402", "O 5.441 -0.372 18.748", "C 7.339 -0.637 16.644", "H 7.272 -1.729 16.658", "H 8.344 -0.349 16.320", "H 6.624 -0.276 15.893", "C 8.092 2.870 20.541", "H 9.067 2.404 20.382", "H 8.248 3.816 21.062", "H 7.507 2.213 21.188", "Si 4.707 4.864 18.468", "Si 4.479 7.776 19.646", "O 4.509 6.169 19.422", "O 5.852 3.926 19.148", "O 3.297 4.053 18.426", "C 5.212 5.342 16.766", "H 6.146 5.911 16.767", "H 4.446 5.945 16.270", "H 5.373 4.443 16.159", "C 4.975 8.160 21.377", "H 5.092 9.234 21.526", "H 4.217 7.803 22.077", "H 5.920 7.677 21.630", "Si 11.712 0.696 18.022", "Si 12.066 3.530 19.244", "O 11.946 1.910 19.069", "O 13.042 -0.201 17.793", "O 10.528 -0.259 18.570", "O 11.249 1.430 16.637", "H 11.316 0.940 15.796", "C 12.191 3.927 21.036", "H 12.264 5.007 21.179", "H 11.316 3.568 21.582", "H 13.079 3.469 21.477", "Si 9.620 4.670 17.545", "Si 9.109 7.523 18.475", "O 9.438 6.279 17.457", "O 10.726 4.252 18.654", "O 8.196 4.016 17.930", "O 10.139 4.126 16.085", "H 10.540 3.237 16.148", "C 8.461 6.874 20.077", "H 9.185 6.198 20.539", "H 8.279 7.694 20.776", "H 7.524 6.328 19.938"]}, "notes_on_the_results": {"doubts": ["In RPBE+D4 the DFT code warned of dispersion_reference_change.", "In RPA the DFT code warned of large_rpa_mesh_correction."]}, "run_times": ["r²SCAN+rVV10 relaxation of a bulk crystal, in the DFT code (4 atoms): 12 s on 8 vCPUs (AMD EPYC).", "r²SCAN+rVV10 relaxation, in the DFT code, 5 runs (64 to 112 atoms): 9 to 31 s each on one H200.", "relaxations with the learned potential PET-MAD and D3, and not DFT, 2 runs (48 to 112 atoms): 127 to 891 s each on 16 vCPUs (AMD EPYC).", "r²SCAN+rVV10 relaxation, in the DFT code (112 atoms): 22 s on one H100.", "r²SCAN+rVV10 relaxation, in the DFT code, 4 runs (48 atoms): 53 to 176 s each on 16 vCPUs (AMD EPYC).", "r²SCAN+rVV10 single point, in the DFT code (112 atoms): 45 s on one H100.", "r²SCAN+rVV10 single point, in the DFT code, 5 runs (48 to 112 atoms): 12 to 43 s each on one H200.", "r²SCAN single point, in the DFT code, 5 runs (48 to 112 atoms): 9 to 45 s each on one H200.", "rev-vdW-DF2 single point, in the DFT code, 5 runs (48 to 112 atoms): 12 to 30 s each on one H200.", "RPBE+D4 single point, in the DFT code, 5 runs (48 to 112 atoms): 8 to 28 s each on one H200.", "RPA@PBEsol single point, in the DFT code, 5 runs (48 to 112 atoms): 82 to 593 s each on one H200."]}